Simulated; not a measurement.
{"formula": "FrAt2", "space_group": "C2/m", "property": "effective masses", "method": {"name": "r²SCAN+rVV10 without spin–orbit coupling or phonons, as the bare bands' conductivity masses, averaged over each edge's carriers at 300 K", "program": "The DFT code and BoltzTraP2 26.3.1", "known_error": "Without spin–orbit coupling, masses in compounds of Tl, Pb, Bi, Po or At can be far off, and in our tests on two lead chalcogenides were about four times the measured ones or more."}, "notes": ["A carrier's mass is the harmonic mean over directions.", "The distance to the next band is the least at one k-point, among the states within 0.1 eV of the edge.", "Spin–orbit coupling on its heavy atoms can change the masses markedly.", "Values are capped at 50 mₑ. A heavier mass is only rough, and the interpolation's noise can make it far too light.", "Coordinates of k are in the reciprocal axes of the conventional cell.", "The remaining notes are on the crystal's structure and ground state.", "Nearly all the compounds of At and Fr from which the hull is built are copies of like elements' compounds, so a missing competing phase is likelier than usual.", "Spin–orbit coupling, left out unless a result names it, is strong in At. In our r²SCAN tests it raised four astatides' formation energies by 0.2 eV per At atom, lowered KAtF₄'s by as much, and narrowed the astatides' gaps by up to 0.9 eV.", "The ground state's two gaps alone don't show whether spin–orbit coupling has inverted the bands.", "The gap in r²SCAN+rVV10 is typically 20 to 30% too narrow, by our tests.", "With spin–orbit coupling a gap in r²SCAN+rVV10 is usually too narrow, unless the bands are inverted, so it needn't be nearer the real one than the gap without."], "values": {"electron_mass_mₑ": 0.23, "electron_masses_by_direction_mₑ": {"along [101]": 0.077, "along b": 10, "at 2° from [10−1]": 13}, "electron_density_of_states_mass_mₑ": 2.1, "effective_density_of_conduction_states_at_300_K_per_cm3": 7.4e+19, "conduction_bottom_at": "near k = (0.17, 0.04, 0.32)", "distance_to_the_next_conduction_band_eV": 1.93, "hole_mass_mₑ": 0.2, "hole_masses_by_direction_mₑ": {"along [101]": 0.068, "along b": 25, "along [10−1]": "over 50"}, "hole_density_of_states_mass_mₑ": 4.0, "effective_density_of_valence_states_at_300_K_per_cm3": 2e+20, "valence_top_at": "near k = (0, 0.67, 0.5)", "distance_to_the_next_valence_band_eV": 0.64}, "structure": {"cell": {"a": 10.141, "b": 7.327, "c": 9.897, "beta": 91.73}, "sites": [["Fr", "4i", 0.2352, 0, 0.2619], ["At", "4i", 0.1421, 0, 0.6497], ["At", "4i", 0.3883, 0, 0.889]], "relaxed_in": "r²SCAN+rVV10", "starting_structure": "a guess, made by putting other elements into another crystal's structure, with its cell estimated from like compounds, by learned potentials and a fit to DFT's volumes"}, "ground_state": {"method": "r²SCAN+rVV10", "program": "dft", "energy_above_hull_meV_per_atom": 52, "magnetic_order": "none"}, "notes_on_the_results": {"notes": ["Holes, whose edge lies at a point near k = (0, 0.67, 0.5): 0.068 mₑ along [101], 25.4 along b and 56 along [10−1], with a harmonic mean of 0.20. Their density-of-states mass, with all bands and valleys, is 4.04 mₑ. At the edge's own wavevector, the next band lies 0.79 eV lower. Among the states within 0.1 eV of the edge, that vertical distance falls to about 0.64 eV.", "The remaining notes are on the crystal's structure and ground state.", "Another structure of this formula, one built by analogy with a form of CsBr₂, in space group C2/m too but with its atoms arranged differently, lies 16 meV per atom below the crystal."]}, "run_times": {"this_property": ["r²SCAN+rVV10 single point with band energies, 2 runs (6 atoms, 30 k-points): 44 s (bands at 2 k-points) and 63 s (bands at 43 k-points) on 4 vCPUs (Intel Xeon).", "r²SCAN+rVV10 single point with band energies, 5 runs (6 atoms, 30 k-points): from 19 s (bands at 265 k-points) to 78 s (bands at 320 k-points) on 16 vCPUs, summing to 3.3 min.", "BoltzTraP2, band interpolation and Boltzmann transport (6 atoms, 2 bands, 790 irreducible k-points): 19 s on 4 vCPUs (Intel Xeon).", "Together these used 61 vCPU-minutes."]}}